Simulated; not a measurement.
{"formula": "Cs3KCr2O8", "space_group": "P-3m1", "property": "Bader charges", "method": {"name": "r²SCAN, with Bader's analysis of the density", "program": "our DFT code", "known_error": "In our tests on over 100 crystals, our DFT code's and VASP's mean charges of an element differed by 0.01 e in the median, and by about 0.3 e at most, in perchlorates, where our DFT code's match a calculation with all the electrons."}, "notes": ["Sites are numbered by element in the order of the structure's list, and are given only where an element's atoms differ by 0.05 e or more.", "A Bader charge is not an oxidation state: in a salt it's usually smaller, and in an alloy it also counts how the atoms share the space.", "Our own script averages the atoms' charges, and gives any maximum of the density on a bond between two like atoms of a non-metal or metalloid to those atoms.", "The remaining notes are on the crystal's structure and ground state.", "In a chromate or an alkali metal's vanadate, the gap in r²SCAN can be too wide, as four were by 15 to 23% in our tests."], "values": {"mean_charges_e": {"Cs": 0.89, "K": 0.87, "Cr": 2.17, "O": -0.99}, "charges_of_unlike_sites_e": {"O1": -0.92, "O2": -1.01}, "mean_basin_volumes_Å3": {"Cs": 35.1, "K": 18.7, "Cr": 7.2, "O": 18.3}}, "structure": {"cell": {"a": 6.309, "c": 8.255}, "sites": [["Cs", "1a", 0, 0, 0], ["Cs", "2d", "1/3", "2/3", 0.3281], ["K", "1b", 0, 0, 0.5], ["Cr", "2d", "1/3", "2/3", 0.7741], ["O", "2d", "1/3", "2/3", 0.9705], ["O", "6i", 0.1915, 0.8085, 0.7051]], "relaxed_in": "r²SCAN", "starting_structure": "a calculated one from the Alexandria database"}, "ground_state": {"method": "r²SCAN", "program": "our DFT code", "energy_above_hull_meV_per_atom": 5, "magnetic_order": "none"}, "run_times": {"this_property": ["Our DFT code, r²SCAN single point with Bader charges (14 atoms, 144 k-points): 24 s on 4 vCPUs (Intel Xeon)."]}}